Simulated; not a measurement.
{"formula": "Sr4HgSn2", "space_group": "R-3m", "property": "electric field gradients and quadrupole couplings", "method": {"name": "r²SCAN", "program": "dft", "known_error": "These runs use's own PAW data, which differ from the ground state's."}, "notes": ["The gradients are for atoms at rest. Vzz is the tensor's principal value of largest size. A coupling is the size of eQVzz/h, for the isotope's tabulated quadrupole moment Q (Stone, IAEA, INDC(NDS)-0833, 2021). A site's number counts its element's sites in the structure's order.", "Spin–orbit coupling is left out, which can move the gradients at and beside Hg and Sn. In our tests it moved some heavy elements' by next to nothing, and Bi's in Bi₂Se₃ by over half.", "We haven't compared a gradient at Hg with measurement, so the known error doesn't cover it."], "caution": "The crystal's structure or ground state is in some doubt; see the notes after the results.", "structure": {"cell": {"a": 5.681, "c": 27.804}, "sites": [["Sr", "6c", 0, 0, 0.1242], ["Sr", "6c", 0, 0, 0.3744], ["Hg", "3a", 0, 0, 0], ["Sn", "6c", 0, 0, 0.2486]], "relaxed_in": "r²SCAN", "starting_structure": "a calculated one from the Alexandria database"}, "values": {"sites": {"Sr1": {"Vzz_1e21_V_per_m2": -1.2, "asymmetry": 0.0, "isotope": "87Sr", "quadrupole_coupling_size_MHz": 8.82, "highest_NQR_line_MHz": 1.47}, "Sr2": {"Vzz_1e21_V_per_m2": 1.37, "asymmetry": 0.0, "isotope": "87Sr", "quadrupole_coupling_size_MHz": 10.1, "highest_NQR_line_MHz": 1.68}, "Hg": {"Vzz_1e21_V_per_m2": 1.95, "asymmetry": 0.0, "Vzz_axis": "along c (towards a neighbouring Sr)", "isotope": "201Hg", "quadrupole_coupling_size_MHz": 18.3, "highest_NQR_line_MHz": 9.14}, "Sn": {"Vzz_1e21_V_per_m2": 0.82, "asymmetry": 0.0}}}, "ground_state": {"method": "r²SCAN", "program": "dft", "energy_above_hull_meV_per_atom": 6, "magnetic_order": "none"}, "notes_on_the_results": {"notes": ["The remaining notes are on the crystal's structure and ground state.", "In r²SCAN, a gap as narrow as this crystal's is often half the real one, or less."]}, "run_times": {"this_property": ["r²SCAN single point with electric field gradients (7 atoms, 196 k-points): 24 s on 4 vCPUs (Intel Xeon)."]}}